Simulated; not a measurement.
{"material": "amorphous SiO₂/largely crystalline HfO₂ with an oxide layer of 75% P and 25% Ge", "family": "dipole layers between amorphous silica and largely crystalline hafnia", "design": {"dopant": "P", "codopant": "Ge", "share": 25}, "added_cations_1e14_per_cm2": {"Ge": 1.81, "P": 5.44}, "method": "Learned potentials made this structure. NEP89 quenched the two films, and PET-MAD relaxed them, and then, with every mass set to 25 u, melted the middle of the stack at 5000 K, held it at 3200 K for 4.5 ps, cooled it to 1400 K in 9 ps and then to 100 K, and relaxed it. r²SCAN at 500 eV (PAW, Γ point, dipole correction) then relaxed it for up to 12 steps, towards 0.12 eV/Å. Atoms tagged 0 stayed where the potentials put them, and those tagged 2 moved as one body. The undoped stacks' and crystalline oxides' values were calculated beforehand in the DFT code, with the same PAW files. A threshold shift is the vacuum step of a blank, which is the same stack with a layer of HfO₂, less this stack's. In trials with P alone, no chain of bonds joined the silica to the hafnia in 3 of 16 cells. The shift of such a cell is that of two separate faces with the oxide between them, and not of a bonded gate stack.", "check_against_measurements": "This method missed its check: for six elements, differences between mean shifts were 0.32 V off, where 0.25 was allowed and predicting no change gives 0.44. That supports a large change's direction, and not its size. The other quantities are unchecked. No measured shift was compared for Ge. No measured shift was compared for P.", "limits": "There is no silicon channel, gate metal or fixed charge, and the layer was put at the interface by hand. The potentials have no explicit long-range electrostatics. PET-MAD's energies favour large dipoles more than r²SCAN's do, so it probably exaggerates differences between layers. The slab's free faces can set its gap. The melt's height is fixed by an assumed volume for each oxide, which the added thickness mostly repeats.", "note": "This is one small glass. Its step scatters from glass to glass by 0.6 to 1.2 V, depending on the layer, so only the mean of many is a prediction. A state's shares are as the DFT code divides it among the atoms, and another division would give other shares.", "zero_of_the_shifts": "The blank only adds HfO₂ to HfO₂, which should shift nothing, yet its vacuum step lies 0.26 ± 0.05 V from that of the stack with no layer, for an unknown cause. So the zero of these shifts is unsure by about that much, and those from the blank were mostly more negative than the measured ones. This layer's mean shift is negative from the blank and positive from the stack with no layer, so the calculation doesn't show which way it moves a threshold.", "threshold_shift_of_all_cells_V": {"mean": -0.185, "standard_error": 0.107, "cells": 119, "mean_from_the_stack_with_no_layer": 0.08}, "r2SCAN": {"vacuum_step_hafnia_less_silica_eV": -1.067, "slab_gap_eV": 3.956, "highest_filled_state_shares": {"O": 0.93, "Si": 0.0, "Hf": 0.06, "P": 0.0, "Ge": 0.0}, "lowest_empty_state_shares": {"O": 0.44, "Si": 0.0, "Hf": 0.56, "P": 0.0, "Ge": 0.0}, "threshold_shift_V": -0.356, "largest_force_left_eV_per_angstrom": 0.087, "dopants": {"Ge": {"effective_coordination_number": 4.25, "oxygen_bond_angstrom": 1.774, "share_of_its_oxygens_on_Si": 0.22, "share_of_its_oxygens_on_Hf": 0.11}, "P": {"effective_coordination_number": 3.94, "oxygen_bond_angstrom": 1.537, "share_of_its_oxygens_on_Si": 0.08, "share_of_its_oxygens_on_Hf": 0.62}}, "Si_O_Si_bridges": 46, "oxygens_on_one_Si": 4, "O_O_bonds": 0}, "structure_from_the_learned_potentials": {"cell_angstrom": [10.5, 10.5, 30.0], "elements": "O O Si O O O O O O Si Si O Si Si Si O O O Si O O O Si O O O Si Si O O Si O O O Si O Si O O Si O O O O O Si O Si O Si Si O O Si Si Si O O O O O Si O O O O Si Si O O O O Hf Hf O Hf O O Hf O Hf O O Hf Hf O Hf O Hf O O O O O O Hf O O O O O Hf O Hf O O Hf Hf O O Hf O O O O O O O O O Hf O O O O Hf O O Hf Hf Hf O O Hf O Hf Hf O O O O O Hf O P P Ge P O O O O P O P O P O O O O O Ge O O O O O O O O", "tags": "100001000111110101000100000111101001000111011101100111001001000100101010111212121111222121222211111122111121212122212122121122121111222222221122111111111111111111111111111", "positions_angstrom": [[5.464, 4.394, 10.157], [2.27, 1.735, 8.375], [4.449, 5.534, 6.177], [8.019, 7.15, 5.185], [8.524, 3.012, 6.409], [10.246, 5.539, 10.357], [5.318, 6.712, 5.436], [0.569, 9.319, 8.625], [6.514, 10.289, 7.675], [2.649, 0.689, 9.592], [1.955, 9.036, 11.335], [5.71, 8.677, 9.655], [0.681, 2.982, 12.494], [3.444, 2.02, 12.108], [6.81, 8.898, 8.492], [10.049, 2.714, 13.596], [5.598, 1.404, 5.812], [8.328, 9.037, 9.121], [6.651, 0.181, 6.077], [6.735, 7.722, 7.382], [9.37, 0.597, 7.828], [4.552, 1.355, 13.083], [8.494, 4.187, 7.522], [1.124, 5.967, 8.3], [9.398, 8.479, 6.876], [2.342, 7.92, 7.154], [1.857, 1.486, 6.787], [9.587, 4.055, 10.158], [3.662, 1.44, 10.59], [0.776, 9.246, 15.335], [6.557, 4.005, 11.308], [7.057, 4.287, 8.222], [3.738, 3.599, 12.034], [2.818, 5.676, 6.083], [5.484, 4.293, 8.567], [1.387, 4.442, 12.755], [4.62, 2.615, 6.31], [8.17, 0.663, 5.64], [8.886, 5.684, 7.106], [5.209, 8.896, 11.186], [1.279, 9.19, 12.85], [3.638, 6.054, 12.716], [1.88, 10.378, 6.555], [3.583, 8.956, 11.417], [10.489, 2.993, 11.01], [1.163, 6.198, 9.92], [4.791, 5.529, 7.772], [2.774, 4.885, 12.015], [5.981, 10.221, 11.702], [1.972, 9.331, 7.788], [1.638, 6.504, 6.834], [8.095, 4.189, 10.805], [2.445, 3.575, 18.302], [5.233, 6.317, 12.866], [9.27, 1.555, 6.505], [6.573, 7.714, 5.763], [1.363, 7.697, 10.591], [0.367, 1.914, 6.228], [4.869, 4.063, 5.577], [6.431, 2.429, 11.651], [4.868, 2.918, 7.911], [9.285, 6.987, 6.223], [3.149, 9.836, 8.78], [6.158, 5.035, 12.509], [9.59, 3.572, 8.55], [6.321, 9.27, 5.29], [6.078, 1.107, 12.534], [9.541, 9.507, 8.132], [1.588, 10.467, 10.638], [3.066, 2.214, 5.99], [2.402, 5.327, 10.501], [0.346, 6.641, 5.832], [5.142, 3.342, 20.564], [8.853, 1.864, 20.378], [9.878, 0.18, 21.149], [3.148, 0.665, 23.278], [7.377, 8.259, 20.354], [8.398, 9.756, 22.799], [5.32, 7.585, 20.725], [6.647, 7.351, 24.813], [9.254, 8.467, 21.044], [5.727, 7.156, 18.827], [0.761, 1.747, 19.818], [7.451, 8.38, 18.285], [10.148, 5.912, 23.289], [3.144, 4.538, 24.763], [8.401, 3.248, 24.386], [9.378, 8.725, 18.971], [4.899, 8.499, 24.383], [6.519, 5.897, 21.207], [1.399, 7.028, 22.997], [4.896, 1.783, 22.992], [4.898, 7.03, 22.995], [3.146, 9.788, 24.746], [8.469, 5.845, 18.687], [8.299, 5.064, 20.521], [1.891, 1.881, 12.586], [3.013, 0.578, 21.237], [8.54, 1.575, 18.421], [0.783, 8.361, 20.717], [10.146, 7.35, 24.812], [3.148, 5.911, 23.289], [3.427, 6.963, 20.704], [0.203, 9.139, 17.336], [4.952, 9.54, 20.254], [3.908, 4.472, 16.418], [6.647, 5.915, 23.286], [1.447, 3.587, 20.098], [10.152, 2.098, 24.806], [5.121, 1.518, 19.628], [8.398, 8.502, 24.384], [6.744, 4.86, 16.228], [8.403, 4.507, 22.806], [1.402, 1.782, 22.987], [1.393, 9.754, 22.799], [7.278, 3.183, 20.645], [6.65, 9.794, 24.755], [6.231, 7.61, 16.556], [4.903, 9.755, 22.8], [10.153, 4.54, 24.764], [1.43, 10.425, 20.465], [3.148, 2.095, 24.813], [1.77, 9.39, 18.68], [9.132, 7.455, 16.535], [4.894, 4.504, 22.807], [4.897, 3.247, 24.388], [9.658, 6.412, 21.18], [6.648, 4.541, 24.757], [1.891, 7.275, 19.436], [5.324, 5.617, 17.488], [10.163, 5.757, 17.548], [9.794, 3.62, 20.551], [8.396, 7.031, 22.995], [10.15, 0.663, 23.28], [6.648, 2.101, 24.809], [1.398, 8.498, 24.384], [6.648, 0.665, 23.281], [3.15, 7.348, 24.815], [10.147, 9.792, 24.754], [8.399, 1.782, 22.993], [9.216, 4.512, 16.208], [3.225, 3.608, 20.895], [1.401, 3.247, 24.385], [1.398, 4.503, 22.804], [9.087, 0.888, 17.159], [5.866, 0.198, 19.861], [8.691, 1.806, 14.189], [7.96, 4.606, 15.346], [7.24, 8.5, 14.488], [5.426, 4.39, 18.97], [6.57, 10.182, 18.576], [3.219, 6.027, 18.034], [5.833, 8.113, 15.125], [7.301, 0.946, 13.592], [0.18, 9.381, 13.94], [6.955, 0.537, 20.943], [2.67, 4.713, 17.295], [9.841, 0.126, 13.789], [7.727, 3.434, 14.403], [0.097, 0.736, 17.27], [9.803, 8.075, 13.718], [8.584, 9.934, 16.933], [8.615, 7.478, 14.859], [0.928, 7.303, 17.58], [8.198, 5.846, 14.38], [8.668, 1.733, 15.96], [1.35, 4.933, 16.571], [5.433, 6.733, 14.444], [0.851, 5.468, 19.309], [4.849, 9.178, 14.999], [5.706, 7.58, 11.99]]}, "structure_after_r2SCAN": {"cell_angstrom": [10.5, 10.5, 30.0], "elements": "O O Si O O O O O O Si Si O Si Si Si O O O Si O O O Si O O O Si Si O O Si O O O Si O Si O O Si O O O O O Si O Si O Si Si O O Si Si Si O O O O O Si O O O O Si Si O O O O Hf Hf O Hf O O Hf O Hf O O Hf Hf O Hf O Hf O O O O O O Hf O O O O O Hf O Hf O O Hf Hf O O Hf O O O O O O O O O Hf O O O O Hf O O Hf Hf Hf O O Hf O Hf Hf O O O O O Hf O P P Ge P O O O O P O P O P O O O O O Ge O O O O O O O O", "tags": "100001000111110101000100000111101001000111011101100111001001000100101010111212121111222121222211111122111121212122212122121122121111222222221122111111111111111111111111111", "positions_angstrom": [[5.5, 4.342, 10.159], [2.27, 1.735, 8.375], [4.449, 5.534, 6.177], [8.019, 7.15, 5.185], [8.524, 3.012, 6.409], [10.284, 5.495, 10.373], [5.318, 6.712, 5.436], [0.569, 9.319, 8.625], [6.514, 10.289, 7.675], [2.674, 0.688, 9.586], [2.024, 8.988, 11.261], [5.717, 8.596, 9.626], [0.768, 2.856, 12.452], [3.549, 1.949, 12.084], [6.81, 8.898, 8.492], [10.174, 2.432, 13.526], [5.598, 1.404, 5.812], [8.326, 9.044, 9.118], [6.651, 0.181, 6.077], [6.735, 7.722, 7.382], [9.37, 0.597, 7.828], [4.651, 1.271, 13.054], [8.494, 4.187, 7.522], [1.124, 5.967, 8.3], [9.398, 8.479, 6.876], [2.342, 7.92, 7.154], [1.857, 1.486, 6.787], [9.632, 4.01, 10.164], [3.742, 1.394, 10.553], [0.982, 8.962, 15.231], [6.606, 3.915, 11.293], [7.057, 4.287, 8.222], [3.807, 3.532, 12.01], [2.818, 5.676, 6.083], [5.484, 4.293, 8.567], [1.442, 4.328, 12.756], [4.62, 2.615, 6.31], [8.17, 0.663, 5.64], [8.886, 5.684, 7.106], [5.254, 8.802, 11.166], [1.412, 9.082, 12.784], [3.693, 5.957, 12.735], [1.88, 10.378, 6.555], [3.638, 8.889, 11.362], [10.564, 2.938, 10.97], [1.198, 6.148, 9.922], [4.791, 5.529, 7.772], [2.821, 4.801, 12.021], [6.03, 10.131, 11.641], [1.972, 9.331, 7.788], [1.638, 6.504, 6.834], [8.143, 4.118, 10.803], [2.779, 3.146, 18.123], [5.294, 6.21, 12.859], [9.27, 1.555, 6.505], [6.573, 7.714, 5.763], [1.412, 7.662, 10.522], [0.367, 1.914, 6.228], [4.869, 4.063, 5.577], [6.498, 2.334, 11.618], [4.868, 2.918, 7.911], [9.285, 6.987, 6.223], [3.149, 9.836, 8.78], [6.222, 4.931, 12.506], [9.59, 3.572, 8.55], [6.321, 9.27, 5.29], [6.171, 0.997, 12.497], [9.541, 9.507, 8.132], [1.628, 10.44, 10.625], [3.066, 2.214, 5.99], [2.431, 5.272, 10.514], [0.346, 6.641, 5.832], [5.512, 2.952, 20.459], [9.197, 1.428, 20.32], [10.253, -0.272, 21.03], [3.531, 0.156, 23.156], [7.746, 7.817, 20.253], [8.781, 9.248, 22.678], [5.688, 7.157, 20.645], [7.03, 6.843, 24.691], [9.63, 8.003, 20.916], [6.086, 6.732, 18.736], [1.18, 1.304, 19.715], [7.79, 7.982, 18.176], [10.531, 5.404, 23.168], [3.527, 4.03, 24.641], [8.784, 2.739, 24.264], [9.728, 8.304, 18.849], [5.282, 7.991, 24.262], [6.887, 5.43, 21.083], [1.782, 6.52, 22.875], [5.28, 1.275, 22.871], [5.282, 6.522, 22.873], [3.529, 9.28, 24.624], [8.855, 5.409, 18.553], [8.684, 4.624, 20.376], [1.998, 1.787, 12.531], [3.405, 0.094, 21.122], [8.873, 1.176, 18.365], [1.144, 7.9, 20.576], [10.53, 6.842, 24.69], [3.531, 5.403, 23.168], [3.794, 6.566, 20.535], [0.526, 8.787, 17.245], [5.327, 9.107, 20.136], [4.254, 4.068, 16.262], [7.03, 5.406, 23.165], [1.817, 3.154, 19.929], [10.535, 1.59, 24.684], [5.494, 1.107, 19.562], [8.781, 7.994, 24.262], [7.085, 4.648, 16.139], [8.786, 3.998, 22.685], [1.785, 1.274, 22.866], [1.777, 9.246, 22.677], [7.638, 2.757, 20.538], [7.033, 9.286, 24.634], [6.512, 7.391, 16.491], [5.286, 9.247, 22.678], [10.536, 4.032, 24.642], [1.812, 9.981, 20.356], [3.531, 1.586, 24.691], [2.108, 8.987, 18.556], [9.407, 7.086, 16.407], [5.277, 3.996, 22.685], [5.28, 2.739, 24.266], [10.037, 5.941, 21.057], [7.032, 4.033, 24.636], [2.25, 6.851, 19.262], [5.628, 5.242, 17.401], [10.517, 5.372, 17.377], [10.166, 3.176, 20.41], [8.78, 6.523, 22.873], [10.533, 0.155, 23.158], [7.031, 1.593, 24.687], [1.781, 7.99, 24.262], [7.031, 0.157, 23.159], [3.534, 6.84, 24.694], [10.53, 9.284, 24.633], [8.782, 1.274, 22.871], [9.535, 4.185, 16.003], [3.586, 3.24, 20.74], [1.784, 2.739, 24.264], [1.781, 3.995, 22.682], [9.386, 0.528, 17.067], [6.226, -0.22, 19.768], [8.846, 1.494, 14.14], [8.241, 4.318, 15.211], [7.497, 8.2, 14.384], [5.764, 3.972, 18.834], [6.934, 9.786, 18.482], [3.54, 5.607, 17.887], [6.097, 7.932, 15.09], [7.423, 0.736, 13.488], [0.324, 9.135, 13.878], [7.321, 0.088, 20.858], [3.01, 4.287, 17.124], [9.92, -0.16, 13.784], [7.893, 3.125, 14.344], [0.399, 0.401, 17.146], [10.022, 7.802, 13.601], [8.91, 9.569, 16.841], [8.853, 7.156, 14.742], [1.248, 6.933, 17.408], [8.463, 5.53, 14.21], [8.881, 1.396, 15.912], [1.693, 4.526, 16.403], [5.562, 6.586, 14.432], [1.203, 5.056, 19.142], [5.193, 9.066, 14.979], [5.731, 7.48, 11.969]]}, "run_times": ["melt and quench of 2 cells with the learned potential PET-MAD, 64 runs (171 atoms): 2,592 to 8,457 s each on 4 vCPUs (AMD EPYC, Intel Xeon).", "r²SCAN relaxation, 127 runs (171 atoms): 116 to 1,870 s each on 16 vCPUs (AMD EPYC, Intel Xeon).", "HSE06 single point, 4 runs (171 atoms): 499 to 594 s each on 16 vCPUs (AMD EPYC)."]}